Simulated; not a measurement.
{"formula": "CrSO4·3H2O", "space_group": "Cc", "property": "refractive index and optical absorption", "method": {"name": "r²SCAN+U by independent particles, moved to HSE06's gap, without excitons, local fields, phonons or spin–orbit coupling", "program": "dft", "known_error": "We have no test on magnets, and in our tests on 54 other crystals with direct gaps over 1.2 eV, it missed the refractive index measured below the gap by 3% on average."}, "notes": ["In a magnet one shift for all transitions is crude, and those within an ion's own shell, which colour many such crystals, are missing.", "The onsets share the error of HSE06's gap. In our tests on 44 magnetic insulators of 3d metals, HSE06 missed the measured gap, mostly an edge of absorption, by 0.7 eV on average, and was usually too wide.", "The remaining notes are on the crystal's structure and ground state.", "In our tests on oxides, the gap in r²SCAN with a U missed measured ones by 0.5 eV on average, and was about as often too wide as too narrow.", "r²SCAN+U can choose the wrong magnetic order, or give one to a crystal that really has none."], "structure": {"cell": {"a": 5.629, "b": 13.27, "c": 7.485, "beta": 95.21}, "sites": [["Cr", "4a", 0, 0.134, 0], ["H", "4a", 0.0501, 0.3348, 0.5351], ["H", "4a", 0.0862, 0.105, 0.3567], ["H", "4a", 0.1855, 0.3092, 0.7252], ["H", "4a", 0.2341, 0.1977, 0.2927], ["H", "4a", 0.3654, 0.0811, 0.7925], ["H", "4a", 0.3894, 0.0252, 0.9795], ["S", "4a", 0.2386, 0.3832, 0.0808], ["O", "4a", 0.021, 0.4406, 0.1118], ["O", "4a", 0.1684, 0.1321, 0.2563], ["O", "4a", 0.1829, 0.3006, 0.9518], ["O", "4a", 0.1996, 0.309, 0.5949], ["O", "4a", 0.3207, 0.0859, 0.9166], ["O", "4a", 0.3313, 0.3351, 0.2544], ["O", "4a", 0.4207, 0.4507, 0.0158]], "relaxed_in": "r²SCAN+U (U = 1 eV on Cr)", "starting_structure": "a calculated one from the Materials Project"}, "values": {"refractive_index_at_long_wavelengths": 1.55, "electronic_permittivity": 2.4, "refractive_index_at_589_nm": 1.56, "refractive_index_at_589_nm_by_polarisation": {"nearly perpendicular to the bc plane": 1.55, "along b": 1.56, "at 7° from c": 1.57}, "birefringence_at_long_wavelengths": 0.028, "birefringence_at_589_nm": 0.028, "abbe_number": 78, "onset_of_direct_absorption_at_1_per_μm_eV": 5.58, "onset_above_band_gap_eV": 1.1, "onset_of_direct_absorption_at_10_per_μm_eV": 7.82, "direct_absorption_at_589_nm_per_μm": 0, "efficiency_of_an_ideal_solar_cell_0.5_μm_thick_by_direct_absorption_percent": 0.0}, "ground_state": {"method": "r²SCAN+U", "program": "dft", "energy_above_hull_meV_per_atom": 62, "magnetic_order": "antiferromagnetic"}, "notes_on_the_results": {"notes": ["Every transition is moved up by 1.99 eV, which makes the least direct gap 4.49 eV, as in HSE06. That is also its band gap, to within 0.02 eV.", "The transition across r²SCAN+U's least direct gap is forbidden or nearly so: its Kane energy 2|p|²/m is under 0.01 eV. No transition at that point up to 3.0 eV higher has a mean Kane energy of 1 eV.", "Direct absorption that is under 1 per μm, but can still matter in a thick piece, begins at the least direct gap of 4.49 eV.", "Some polarisation reaches 1 per μm at 4.50 eV, and each has done so by 5.64 eV. But they don't all reach it at once until 7.40 eV.", "Up to 11 eV, the mean ε₂, smoothed, has a peak of 0.45 at 7.9 eV."]}, "run_times": {"this_property": ["HSE06 single point with band energies (60 atoms, 16 k-points, bands at 6 k-points, spin-polarised): 2.9 min on 32 vCPUs (AMD EPYC).", "r²SCAN+U single point with independent-particle optics, 2 runs (60 atoms, 80 k-points, spin-polarised): 3.4 min (1 k-point for the optics, 103 empty bands) and 64 min (159 empty bands) on 16 vCPUs (AMD EPYC).", "Together these used 19 vCPU-hours."]}}